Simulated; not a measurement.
{"formula": "Fe2Co3", "space_group": "I4/mmm", "property": "shifts of the vibrations at Γ with pressure", "method": {"name": "harmonic modes at Γ, from force constants by displacements in r²SCAN, in cells with 2% less and more volume, with the shape and atoms relaxed, in the same magnetic order", "program": "The DFT code, with our own scripts for the modes and their slopes", "known_error": "In our only test on a metal, Sb, the slope was nearly twice the measured one, while in 14 insulators without moments, half of 62 measured slopes, all under 10 cm⁻¹ per GPa, were met within 0.4."}, "notes": ["A Grüneisen parameter is −d ln ν/d ln V, and a slope is that times the frequency over the bulk modulus, both at zero pressure and 0 K.", "In our tests on 20 non-magnetic metals in r²SCAN, 1.5 times the k-points along each axis changed the highest line's Grüneisen parameter by 3% or less in 18, and by 10 and 14% in the other two.", "In our tests, two codes' Grüneisen parameters differed by up to 0.15 for lines above 170 cm⁻¹, and mostly by up to 0.4 for those from 90 to 150, and none under 90 was compared.", "The k-points can move a metal's low modes far: in our tests a denser mesh raised one by half in one metal, and made a large imaginary one real in another.", "The remaining notes are on the crystal's structure and ground state.", "r²SCAN can give a metal moments that are too large, or that the real one lacks, and can choose the wrong order."], "caution": "Some of these results are doubtful; see the notes after them.", "structure": {"cell": {"a": 2.826, "c": 14.147}, "sites": [["Fe", "4e", 0, 0, 0.399], ["Co", "2a", 0, 0, 0], ["Co", "4e", 0, 0, 0.199]], "relaxed_in": "r²SCAN", "starting_structure": "a calculated one from the Alexandria database"}, "values": {"highest_mode_slope_cm-1_per_GPa": 1.8, "highest_mode_gruneisen_parameter": 1.21, "least_gruneisen_parameter_of_modes_from_50_cm-1": 1.21, "modes": [{"frequency_cm-1": 180, "symmetry": "Eg", "allowed_in": "Raman", "gruneisen_parameter": 1.31, "slope_cm-1_per_GPa": 1.2, "kinetic_energy_and_motion": "Fe 59%, Co 41%"}, {"frequency_cm-1": 183, "symmetry": "Eu", "allowed_in": "infrared", "gruneisen_parameter": 1.43, "slope_cm-1_per_GPa": 1.3, "kinetic_energy_and_motion": "Co 93%"}, {"frequency_cm-1": 247, "symmetry": "A2u", "allowed_in": "infrared", "gruneisen_parameter": 1.66, "slope_cm-1_per_GPa": 2.0, "kinetic_energy_and_motion": "Co 96%"}, {"frequency_cm-1": 248, "symmetry": "A1g", "allowed_in": "Raman", "gruneisen_parameter": 1.48, "slope_cm-1_per_GPa": 1.8, "kinetic_energy_and_motion": "Co 59%, Fe 41%"}, {"frequency_cm-1": 255, "symmetry": "Eg", "allowed_in": "Raman", "gruneisen_parameter": 1.55, "slope_cm-1_per_GPa": 2.0, "kinetic_energy_and_motion": "Co 59%, Fe 41%"}, {"frequency_cm-1": 268, "symmetry": "Eu", "allowed_in": "infrared", "gruneisen_parameter": 1.58, "slope_cm-1_per_GPa": 2.1, "kinetic_energy_and_motion": "Fe 54%, Co 46%"}, {"frequency_cm-1": 298, "symmetry": "A2u", "allowed_in": "infrared", "gruneisen_parameter": 1.55, "slope_cm-1_per_GPa": 2.3, "kinetic_energy_and_motion": "Fe 57%, Co 43%"}, {"frequency_cm-1": 304, "symmetry": "A1g", "allowed_in": "Raman", "gruneisen_parameter": 1.21, "slope_cm-1_per_GPa": 1.8, "kinetic_energy_and_motion": "Fe 59%, Co 41%"}], "bulk_modulus_GPa": 202, "percent_change_of_axes_for_1_percent_of_volume": {"a": 0.34, "c": 0.33}}, "ground_state": {"method": "r²SCAN", "program": "dft", "energy_above_hull_meV_per_atom": 0, "magnetic_order": "ferromagnetic"}, "notes_on_the_results": {"notes": ["If it's really a metal, free electrons largely hide the infrared lines.", "A separate calculation of its harmonic spectrum, by frozen waves, found no imaginary mode at its own wavevectors."]}, "run_times": {"this_property": ["r²SCAN relaxation in a fixed cell, 5 runs (5 atoms, 1,600 k-points, spin-polarised): from 11 s (1 step) to 28 s (4 steps) on 16 vCPUs (AMD EPYC), summing to 81 s.", "r²SCAN finite-difference Γ-point phonons with their ground state, 3 runs (5 atoms, 1,600 k-points, spin-polarised): 2.7 to 3.4 min each on 16 vCPUs (Intel Xeon), summing to 9.4 min.", "Together these used 2.9 vCPU-hours."]}}